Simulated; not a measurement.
{"molecule": "Mo(CO)2(N2)", "what": "How dicarbonyl(dinitrogen)molybdenum ionises, takes up an electron and breaks into ions, in the gas", "formula": "C2MoN2O2", "ligands": {"CO": "carbonyl", "N2": "dinitrogen"}, "about": "Each species is calculated as one molecule in vacuum, in its lowest form found. Molecules are chosen to fill series, and some have never been made.", "series": ["The ions of M(CO)2(N2), in the gas", "The ions of Mo(CO)2L (L neutral), in the gas", "The ions of Mo(CO)ₙ(N2), in the gas", "Ions by the loss of CO from M(CO)2(N2), in the gas", "Ions by the loss of CO from Mo(CO)2L (L neutral), in the gas", "Ions by the loss of CO from Mo(CO)ₙ(N2), in the gas", "Ions by the loss of N2 from M(CO)2(N2), in the gas", "Ions by the loss of L from Mo(CO)2L (L neutral), in the gas", "Ions by the loss of N2 from Mo(CO)ₙ(N2), in the gas"], "method": {"program": "PySCF 2.15.1, with density fitting. Our own code converges most of its orbitals, by direct minimisation, moves the atoms, and does some of its sums in a faster order.", "structures": "Relaxed in ωB97X-D3(BJ) and def2-TZVP (def2-SVP on C and H past 12 atoms), with core potentials beyond Kr, and with diffuse s and p functions for an anion. Differences of its forces gave the harmonic vibrations. Hirshfeld's charges and spins rest on spherical, spin-restricted Hartree–Fock atoms in their ground configurations, with fractional fillings.", "search": "A neutral's shapes, conformers and spins were searched with the learned potential OrbMol-v2, and then with DFT. Each ion was relaxed in its likely spins, first in def2-SVP, from the neutral's structure, from forms that the potential proposed and, with up to 8 atoms, from stretched and bent ones. It's the lowest form that any start reached, even if its bonds changed. Other isomers weren't searched for, and may lie lower.", "energies": "Differences of single points on those structures, with all electrons and scalar relativity (X2C), in x2c-TZVPPall with diffuse s, p and d functions (on H, x2c-TZVPall with a diffuse s). Each electronic state is the lowest found in ωB97X-D3(BJ), and the other methods start from it. Open shells are unrestricted, and so is a singlet where that was found to lower it. The main method is ωB97M-V, whose VV10 term is added after convergence, and B2GP-PLYP is a double hybrid. Each species has the spin that is lowest in ωB97M-V, unless all three other functionals put another lower. PBE0, and r²SCAN more so, tend to spread a hole or an extra electron too widely, which makes such ions too stable. An anion counts only if it holds its electron, in ωB97M-V and at its own structure, since the energy of one that doesn't depends on the basis.", "CCSD(T)": "On BHandHLYP's determinant of the same state, in x2c-QZVPPall with diffuse s to f functions (on H, x2c-TZVPPall with diffuse s and p). The empty orbitals are cut to the natural ones with fillings over about 10⁻⁴, and MP2 adds the rest. The valence is correlated, with the outer core of groups 1 to 12 and the filled d shell of groups 13 and 14. It isn't extrapolated to a complete basis.", "shared_terms": "Every method's value includes the same spin–orbit shift, from two-component X2C with Boettger's screening, in a split-valence basis, with 30% exact and 70% non-collinear Slater exchange, whose spin part is scaled where a transition metal's spin would otherwise change. In tests that scaling itself lowered a state by up to 0.14 eV (2% of an ionisation energy), and which states had it isn't recorded. The shift can also miss much of a degenerate level's lowering, which matters most in small radicals of heavy metals. Adiabatic values and thresholds are for 0 K, with the same unscaled zero-point energies. Vertical ones have none. An affinity is positive where the anion lies below the neutral.", "neutrals_whose_search_was_refined_in_PBE0-D3(BJ)_in_dft": ["CO", "Mo(CO)2", "N2"]}, "checks_against_measurements": ["On 24 measured vertical ionisation energies of transition metals' compounds (d⁰ and d¹⁰ halides and oxides, metallocenes and two carbonyls), ωB97M-V is off by a mean of 0.22 eV (2.3%), which passes the limit of 5% that was set beforehand, as do its trends. Its mean signed error is -0.7%, and its largest is 0.64 eV. Its differences between related molecules are 32% off, and 27 of the 30 that are clearly not zero have the right sign. The other methods' mean errors are PBE0-D3(BJ) 3.5% on 24, r²SCAN-D4 4.2% on 24, B2GP-PLYP-D3(BJ) 4.2% on 24, CCSD(T) 1.6% on 16.", "On 23 measured adiabatic ionisation energies of transition metals' compounds (small oxides, carbonyls, Cp compounds and three monofluorides), ωB97M-V is off by a mean of 0.22 eV (2.9%), which passes the limit of 5% that was set beforehand, as do its trends. It had no case like this one, so this counts as unchecked.", "On 36 measured adiabatic electron affinities of transition metals' compounds (mostly oxides and carbonyls, with only two halides), ωB97M-V is off by a mean of 0.20 eV (9.8%), which passes the limit of 12% that was set beforehand, as do its trends. It had no case like this one, so this counts as unchecked.", "On 14 measured vertical detachment energies (two thirds of them of metal halides' closed-shell anions), ωB97M-V is off by a mean of 0.13 eV (2.7%), but that is too few to judge. It gave no value for 1 more. Its mean signed error is -2.0%, and its largest is 0.22 eV. Its differences between related molecules are 17% off, and 5 of the 5 that are clearly not zero have the right sign. The other methods' mean errors are PBE0-D3(BJ) 11.1% on 14, r²SCAN-D4 15.0% on 14, B2GP-PLYP-D3(BJ) 5.4% on 14, CCSD(T) 1.2% on 14.", "On 16 measured thresholds of dissociative ionisation (of halomethanes, three hydrides and three carbonyls), ωB97M-V is off by a mean of 0.25 eV (2.1%), which passes the limit of 3% that was set beforehand, as do its trends. It had no case like this one, so this counts as unchecked.", "Vertical affinities and the other thresholds have no check of their own."], "check_of_the_search": "120 of these molecules, of up to 25 atoms, were drawn at random and calculated again from other starts, with twice the search. Of 63 main-group ones, 59 kept their ionisation energies and adiabatic affinity within 0.05 eV (about 0.5% of an ionisation energy), and in 1 a value changed by over 0.2 eV or only one search found the ion. Of 57 with a transition metal, 54 kept their ionisation energies and adiabatic affinity within 0.05 eV (about 0.5% of an ionisation energy), and in none a value changed by over 0.2 eV or only one search found the ion.", "check_in_a_second_code": "Psi4 1.11 repeated ωB97M-V's single points for 56 small molecules drawn at random, from its own first guess and with no search for the electronic state. Of 99 adiabatic ionisation energies and affinities, 88 agree within 0.02 eV (about 0.2% of an ionisation energy, or 1% of an affinity), and 9 differ by over 0.1 eV. In 8 of those Psi4's total energies are the higher, as they would be if it stopped in a higher state. The median difference is 0.3 meV. ", "doubts": ["Some of these results are doubtful; see the notes after them."], "ionisation": {"vertical_ionisation_energy": {"eV": {"ωB97M-V": 7.54, "PBE0-D3(BJ)": 7.81, "r²SCAN-D4": 7.9, "B2GP-PLYP-D3(BJ)": 7.96, "CCSD(T)": 7.79}, "agreement": "They agree on its sign, and span 0.42 eV (6% of ωB97M-V's).", "of_which_eV": {"spin–orbit": 0.0}}, "adiabatic_ionisation_energy": {"eV": {"ωB97M-V": 7.08, "PBE0-D3(BJ)": 7.58, "r²SCAN-D4": 7.87, "B2GP-PLYP-D3(BJ)": 7.78, "CCSD(T)": 7.48}, "agreement": "They agree on its sign, and span 0.79 eV (11% of ωB97M-V's).", "of_which_eV": {"zero-point": -0.04, "spin–orbit": 0.0}}, "the_ion's_relaxation_from_the_neutral's_structure_in_ωB97M-V_eV": -0.41, "the_orbital_that_is_emptied_in_ωB97M-V": {"percent_on": {"Mo 4d": 75, "N 2p": 10, "O 2p": 9, "C 2p": 5}, "rms_radius_Å": 1.7, "without_that_electron_it_is_a": "doublet"}}, "attachment": {"vertical_electron_affinity": {"eV": {"ωB97M-V": 0.93, "PBE0-D3(BJ)": 1.15, "r²SCAN-D4": 1.26, "B2GP-PLYP-D3(BJ)": 1.17, "CCSD(T)": 1.19}, "agreement": "They agree on its sign, and span 0.33 eV (35% of ωB97M-V's).", "of_which_eV": {"spin–orbit": 0.01}}, "adiabatic_electron_affinity": {"eV": {"ωB97M-V": 0.96, "PBE0-D3(BJ)": 1.21, "r²SCAN-D4": 1.33, "B2GP-PLYP-D3(BJ)": 1.27, "CCSD(T)": 1.28}, "agreement": "They agree on its sign, and span 0.37 eV (39% of ωB97M-V's).", "of_which_eV": {"zero-point": 0.01, "spin–orbit": 0.01}}, "anion's_vertical_detachment_energy": {"eV": {"ωB97M-V": 1.01, "PBE0-D3(BJ)": 1.23, "r²SCAN-D4": 1.32, "B2GP-PLYP-D3(BJ)": 1.25, "CCSD(T)": 1.26}, "agreement": "They agree on its sign, and span 0.31 eV (31% of ωB97M-V's).", "of_which_eV": {"spin–orbit": 0.01}}, "the_ion's_relaxation_from_the_neutral's_structure_in_ωB97M-V_eV": -0.03, "the_extra_electron's_orbital_in_the_relaxed_anion_in_ωB97M-V": {"percent_on": {"Mo 5s": 51, "C 2p": 7, "Mo 4d": 6, "C 2s": 5, "beyond the free atoms' filled and partly filled shells": 25}, "rms_radius_Å": 2.4, "without_that_electron_it_is_a": "singlet"}}, "breaking": {"a_threshold_is": "The least energy that an electron has to bring, for two parts at rest in their lowest forms. An ion can appear later than that, since no barrier or rate of breaking is calculated, and attachment happens only at the molecule's resonances, which aren't calculated either. A negative threshold means that the step gives out energy. To break a bond into neutrals or an ion pair, an electron usually has to excite the molecule first, which can take several eV more than the energy given. Only the breaks that are listed were calculated, and another, such as one within a ligand or the loss of H2 or HX, may need less.", "breaks": [{"parts": [{"species": "Mo(CO)(N2)", "name": "carbonyl(dinitrogen)molybdenum", "spins": {"Mo(CO)(N2)": "quintet", "Mo(CO)(N2)⁺": "sextet", "Mo(CO)(N2)⁻": "quartet"}, "in_ωB97M-V_eV": {"adiabatic ionisation energy": 6.04, "adiabatic electron affinity": 0.78}}, {"species": "CO", "name": "carbon monoxide", "spins": {"CO": "singlet", "CO⁺": "doublet"}, "in_ωB97M-V_eV": {"adiabatic ionisation energy": 14.21}, "notes": ["No form of CO⁻ was found that holds its electron and lies less than 1 eV above CO, in ωB97X-D3(BJ) and without zero-point energy."]}], "thresholds": [{"bond dissociation energy at 0 K": "Mo(CO)2(N2) → Mo(CO)(N2) + CO", "eV": {"ωB97M-V": 2.06, "PBE0-D3(BJ)": 2.36, "r²SCAN-D4": 2.5, "B2GP-PLYP-D3(BJ)": 2.79, "CCSD(T)": 2.29}, "agreement": "They agree on its sign, and span 0.73 eV (35% of ωB97M-V's).", "of_which_eV": {"zero-point": -0.14, "spin–orbit": 0.0}}, {"dissociative ionisation": "e⁻ + Mo(CO)2(N2) → Mo(CO)(N2)⁺ + CO + 2 e⁻", "eV": {"ωB97M-V": 8.1, "PBE0-D3(BJ)": 8.87, "r²SCAN-D4": 9.24, "B2GP-PLYP-D3(BJ)": 8.98, "CCSD(T)": 8.43}, "agreement": "They agree on its sign, and span 1.14 eV (14% of ωB97M-V's).", "of_which_eV": {"zero-point": -0.15, "spin–orbit": 0.0}, "dissociation_energy_of_Mo(CO)2(N2)⁺_into_these_in_ωB97M-V_eV": 1.02}, {"dissociative ionisation": "e⁻ + Mo(CO)2(N2) → Mo(CO)(N2) + CO⁺ + 2 e⁻", "eV": {"ωB97M-V": 16.27, "PBE0-D3(BJ)": 16.34, "r²SCAN-D4": 16.33, "B2GP-PLYP-D3(BJ)": 16.82, "CCSD(T)": 16.28}, "agreement": "They agree on its sign, and span 0.55 eV (3% of ωB97M-V's).", "of_which_eV": {"zero-point": -0.13, "spin–orbit": 0.0}, "dissociation_energy_of_Mo(CO)2(N2)⁺_into_these_in_ωB97M-V_eV": 9.19}, {"dissociative attachment": "e⁻ + Mo(CO)2(N2) → Mo(CO)(N2)⁻ + CO", "eV": {"ωB97M-V": 1.28, "PBE0-D3(BJ)": 1.12, "r²SCAN-D4": 0.98, "B2GP-PLYP-D3(BJ)": 2.13, "CCSD(T)": 1.21}, "agreement": "They agree on its sign, and span 1.15 eV (90% of ωB97M-V's).", "of_which_eV": {"zero-point": -0.16, "spin–orbit": 0.0}, "dissociation_energy_of_Mo(CO)2(N2)⁻_into_these_in_ωB97M-V_eV": 2.24}, {"ion pair": "e⁻ + Mo(CO)2(N2) → Mo(CO)(N2)⁻ + CO⁺ + e⁻", "eV": {"ωB97M-V": 15.49, "PBE0-D3(BJ)": 15.1, "r²SCAN-D4": 14.82, "B2GP-PLYP-D3(BJ)": 16.15, "CCSD(T)": 15.2}, "agreement": "They agree on its sign, and span 1.33 eV (9% of ωB97M-V's).", "of_which_eV": {"zero-point": -0.15, "spin–orbit": 0.0}}]}, {"parts": [{"species": "Mo(CO)2", "name": "dicarbonylmolybdenum", "spins": {"Mo(CO)2": "triplet", "Mo(CO)2⁺": "sextet", "Mo(CO)2⁻": "doublet"}, "in_ωB97M-V_eV": {"adiabatic ionisation energy": 6.62, "adiabatic electron affinity": 1.09}}, {"species": "N2", "name": "nitrogen", "spins": {"N2": "singlet", "N2⁺": "doublet"}, "in_ωB97M-V_eV": {"adiabatic ionisation energy": 15.95}, "notes": ["No form of N2⁻ was found that holds its electron and lies less than 1 eV above N2, in ωB97X-D3(BJ) and without zero-point energy."]}], "thresholds": [{"bond dissociation energy at 0 K": "Mo(CO)2(N2) → Mo(CO)2 + N2", "eV": {"ωB97M-V": 1.13, "PBE0-D3(BJ)": 1.38, "r²SCAN-D4": 1.51, "B2GP-PLYP-D3(BJ)": 1.47, "CCSD(T)": 1.26}, "agreement": "They agree on its sign, and span 0.38 eV (34% of ωB97M-V's).", "of_which_eV": {"zero-point": -0.1, "spin–orbit": 0.0}}, {"dissociative ionisation": "e⁻ + Mo(CO)2(N2) → Mo(CO)2⁺ + N2 + 2 e⁻", "eV": {"ωB97M-V": 7.75, "PBE0-D3(BJ)": 8.46, "r²SCAN-D4": 8.83, "B2GP-PLYP-D3(BJ)": 8.59, "CCSD(T)": 8.07}, "agreement": "They agree on its sign, and span 1.08 eV (14% of ωB97M-V's).", "of_which_eV": {"zero-point": -0.14, "spin–orbit": 0.0}, "dissociation_energy_of_Mo(CO)2(N2)⁺_into_these_in_ωB97M-V_eV": 0.67}, {"dissociative ionisation": "e⁻ + Mo(CO)2(N2) → Mo(CO)2 + N2⁺ + 2 e⁻", "eV": {"ωB97M-V": 17.08, "PBE0-D3(BJ)": 17.11, "r²SCAN-D4": 17.07, "B2GP-PLYP-D3(BJ)": 17.03, "CCSD(T)": 16.8}, "agreement": "They agree on its sign, and span 0.31 eV (2% of ωB97M-V's).", "of_which_eV": {"zero-point": -0.11, "spin–orbit": 0.0}, "dissociation_energy_of_Mo(CO)2(N2)⁺_into_these_in_ωB97M-V_eV": 10.0}, {"dissociative attachment": "e⁻ + Mo(CO)2(N2) → Mo(CO)2⁻ + N2", "eV": {"ωB97M-V": 0.04, "PBE0-D3(BJ)": 0.11, "r²SCAN-D4": 0.12, "B2GP-PLYP-D3(BJ)": 0.12, "CCSD(T)": -0.2}, "agreement": "They disagree on its sign, and span 0.32 eV.", "of_which_eV": {"zero-point": -0.11, "spin–orbit": -0.01}, "dissociation_energy_of_Mo(CO)2(N2)⁻_into_these_in_ωB97M-V_eV": 1.01}, {"ion pair": "e⁻ + Mo(CO)2(N2) → Mo(CO)2⁻ + N2⁺ + e⁻", "eV": {"ωB97M-V": 16.0, "PBE0-D3(BJ)": 15.84, "r²SCAN-D4": 15.68, "B2GP-PLYP-D3(BJ)": 15.69, "CCSD(T)": 15.34}, "agreement": "They agree on its sign, and span 0.66 eV (4% of ωB97M-V's).", "of_which_eV": {"zero-point": -0.12, "spin–orbit": -0.01}}]}], "notes": ["In ωB97M-V the lowest dissociative ionisation here is e⁻ + Mo(CO)2(N2) → Mo(CO)2⁺ + N2 + 2 e⁻, at 7.75 eV. It's the lowest in the other methods too.", "In ωB97M-V the lowest dissociative attachment here is e⁻ + Mo(CO)2(N2) → Mo(CO)2⁻ + N2, at 0.04 eV. It's the lowest in the other methods too."]}, "structures": [{"species": "Mo(CO)2(N2)", "spin": "singlet", "spins_relaxed": ["singlet", "triplet", "quintet"], "starts_relaxed": {"by the learned potential": 42, "by DFT": 16}, "in_ωB97X-D3(BJ)": {"parts": [{"part": "Mo", "count": 1, "Hirshfeld_charge_e": 0.48}, {"part": "CO", "count": 2, "distances_Å": {"Mo–C": 1.897}, "Hirshfeld_charge_e": -0.21}, {"part": "N2", "count": 1, "distances_Å": {"Mo–N": 1.991}, "Hirshfeld_charge_e": -0.07}], "angles_degrees": {"C–Mo–C": [85], "C–Mo–N": [90, 91]}, "zero_point_energy_eV": 0.686, "harmonic_wavenumbers_cm⁻¹": "88 93 103 374 376 413 425 508 520 580 599 669 1970 2039 2311", "atoms_Å": "Mo 0.000 0.000 0.000; C -0.225 1.660 -0.891; O -0.350 2.693 -1.395; C -0.718 0.887 1.516; O -1.133 1.467 2.426; N 1.842 0.523 0.544; N 2.871 0.799 0.842"}}, {"species": "Mo(CO)2(N2)⁺", "spin": "quartet", "⟨S²⟩_in_ωB97M-V": 3.76, "spins_relaxed": ["doublet", "quartet"], "electronic_energies_of_other_low_spins_over_this_one_eV": {"doublet": {"ωB97M-V": 0.14, "PBE0-D3(BJ)": 0.07, "r²SCAN-D4": -0.04, "B2GP-PLYP-D3(BJ)": 0.03}}, "starts_relaxed": {"by the learned potential": 40, "by DFT": 15}, "in_ωB97X-D3(BJ)": {"parts": [{"part": "Mo", "count": 1, "Hirshfeld_charge_e": 0.65, "Hirshfeld_spin": 2.68}, {"part": "CO", "count": 1, "distances_Å": {"Mo–C": 2.081}, "Hirshfeld_charge_e": 0.1, "Hirshfeld_spin": 0.12}, {"part": "CO", "count": 1, "distances_Å": {"Mo–C": 2.017}, "Hirshfeld_charge_e": 0.08, "Hirshfeld_spin": 0.14}, {"part": "N2", "count": 1, "distances_Å": {"Mo–N": 2.221}, "Hirshfeld_charge_e": 0.17, "Hirshfeld_spin": 0.06}], "angles_degrees": {"C–Mo–C": [88], "C–Mo–N": [94, 178]}, "zero_point_energy_eV": 0.641, "harmonic_wavenumbers_cm⁻¹": "55 75 87 238 257 288 327 358 359 403 447 560 2183 2237 2471", "atoms_Å": "Mo 0.000 0.000 0.000; C -1.445 1.159 -0.949; O -2.251 1.774 -1.438; C -1.407 -0.561 1.331; O -2.204 -0.868 2.069; N 1.591 -1.217 0.960; N 2.365 -1.819 1.439"}}, {"species": "Mo(CO)2(N2)⁻", "spin": "doublet", "⟨S²⟩_in_ωB97M-V": 0.76, "spins_relaxed": ["doublet", "quartet"], "electronic_energies_of_other_low_spins_over_this_one_eV": {"quartet": {"ωB97M-V": 0.31, "PBE0-D3(BJ)": 0.4, "r²SCAN-D4": 0.44, "B2GP-PLYP-D3(BJ)": 0.78}}, "starts_relaxed": {"by the learned potential": 36, "by DFT": 16}, "in_ωB97X-D3(BJ)": {"parts": [{"part": "Mo", "count": 1, "Hirshfeld_charge_e": -0.13, "Hirshfeld_spin": 0.95}, {"part": "CO", "count": 2, "distances_Å": {"Mo–C": 1.891}, "Hirshfeld_charge_e": -0.34, "Hirshfeld_spin": 0.02}, {"part": "N2", "count": 1, "distances_Å": {"Mo–N": 1.977}, "Hirshfeld_charge_e": -0.19, "Hirshfeld_spin": 0.02}], "angles_degrees": {"C–Mo–C": [83], "C–Mo–N": [89]}, "zero_point_energy_eV": 0.679, "harmonic_wavenumbers_cm⁻¹": "88 92 103 394 396 430 443 521 537 602 620 682 1868 1944 2233", "atoms_Å": "Mo 0.000 0.000 0.000; C -0.307 1.650 -0.871; O -0.498 2.685 -1.384; C -0.786 0.883 1.476; O -1.267 1.455 2.377; N 1.762 0.685 0.579; N 2.767 1.042 0.898"}}], "notes_on_the_results": {"doubts": ["ωB97M-V is 0.66 eV from CCSD(T) for e⁻ + Mo(CO)2(N2) → Mo(CO)2⁻ + N2⁺ + e⁻ (and over 0.35 eV for the adiabatic ionisation energy), so the main value is unsure.", "CCSD(T) is unsure, since its triples move it by 1.08 eV for e⁻ + Mo(CO)2(N2) → Mo(CO)(N2)⁺ + CO + 2 e⁻ (and over 0.6 eV for the adiabatic ionisation energy and 3 more thresholds).", "The double hybrid lies 0.85 eV outside the other functionals' range for e⁻ + Mo(CO)2(N2) → Mo(CO)(N2)⁻ + CO (and over 0.6 eV for 1 more threshold). Either side may be wrong, as where one determinant describes a species badly.", "The methods disagree on the spin of Mo(CO)2(N2)⁺: the doublet is lower in r²SCAN-D4, by up to 0.04 eV. The relaxed Mo(CO)2(N2)⁺ is taken as the quartet in every method.", "The methods disagree on the spin of Mo(CO)(N2): the triplet is lower in B2GP-PLYP-D3(BJ), by up to 0.09 eV. The relaxed Mo(CO)(N2) is taken as the quintet in every method.", "The methods disagree on the spin of Mo(CO)(N2)⁻: the doublet is lower in B2GP-PLYP-D3(BJ), by up to 0.51 eV. The relaxed Mo(CO)(N2)⁻ is taken as the quartet in every method.", "In ωB97M-V, Mo(CO)(N2)⁻ is a mixture of spins (⟨S²⟩ is 4.25, against 3.75 for a pure quartet), and no energy is corrected for that.", "The singlet of Mo(CO)2 lies too close to its triplet to be sure of its spin."]}, "run_times": ["search over shapes, conformers and spins, with the learned potential OrbMol-v2, 2 runs (5 to 7 atoms): 22 to 32 s each on 4 vCPUs (AMD EPYC).", "ωB97X-D3(BJ) relaxations of a neutral species, with its vibrations, and its single points in four functionals and with spin–orbit coupling, and its ions at that structure, its Hartree–Fock orbitals and its dipole in small fields, in PySCF (7 atoms): 1,300 s on 8 vCPUs (AMD EPYC).", "CCSD(T) in a quadruple-zeta basis, in PySCF, 18 runs (5 to 7 atoms): 357 to 5,088 s each on 16 vCPUs (AMD EPYC, Intel Xeon).", "search over the ions' shapes, conformers and spins, with the learned potential OrbMol-v2, 3 runs (5 to 7 atoms): 29 to 53 s each on 4 vCPUs (AMD EPYC).", "ωB97X-D3(BJ) relaxations of a cation, with its vibrations, and its single points in four functionals and with spin–orbit coupling, in PySCF (7 atoms): 1,431 s on 8 vCPUs (AMD EPYC).", "ωB97X-D3(BJ) relaxations of an anion, with its vibrations, and its single points in four functionals and with spin–orbit coupling, in PySCF (7 atoms): 2,027 s on 8 vCPUs (Intel Xeon).", "ωB97X-D3(BJ) relaxations of a neutral species, with its vibrations, and its single points in four functionals and with spin–orbit coupling, and its ions at that structure, its Hartree–Fock orbitals and its dipole in small fields, in PySCF, 4 runs (2 to 5 atoms): 21 to 1,687 s each on 4 vCPUs (AMD EPYC).", "ωB97X-D3(BJ) relaxations of a cation, with its vibrations, and its single points in four functionals and with spin–orbit coupling, in PySCF, 4 runs (2 to 5 atoms): 26 to 867 s each on 4 vCPUs (AMD EPYC, Intel Xeon).", "ωB97X-D3(BJ) relaxations of an anion, with its vibrations, and its single points in four functionals and with spin–orbit coupling, in PySCF, 2 runs (5 atoms): 1,333 to 1,518 s each on 4 vCPUs (AMD EPYC, Intel Xeon).", "CCSD(T) in a quadruple-zeta basis, in PySCF, 4 runs (2 atoms): 7 to 13 s each on 4 vCPUs (AMD EPYC).", "ωB97X-D3(BJ) relaxations of an anion, in PySCF, 2 runs (2 atoms): 14 s each on 4 vCPUs (AMD EPYC).", "a repeat of a neutral's Hartree–Fock orbitals, in PySCF (7 atoms): 11 s on 16 vCPUs (AMD EPYC)."]}